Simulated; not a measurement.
{"formula": "RbZrS2F", "space_group": "P2_1/m", "property": "electric field gradients and quadrupole couplings", "method": {"name": "r²SCAN+rVV10", "program": "dft", "known_error": "In our tests on 74 crystals, 83 quadrupole couplings of various elements lay typically 10% from the measured ones, and within 25% four times in five, though small ones can be far off."}, "notes": ["The gradients are for atoms at rest. Vzz is the tensor's principal value of largest size. A coupling is the size of eQVzz/h, for the isotope's tabulated quadrupole moment Q (Stone, IAEA, INDC(NDS)-0833, 2021). A site's number counts its element's sites in the structure's order.", "The remaining notes are on the crystal's structure and ground state.", "The gap in r²SCAN+rVV10 is typically 20 to 30% too narrow, by our tests."], "values": {"sites": {"Rb": {"Vzz_1e21_V_per_m2": -2.82, "asymmetry": 0.24, "Vzz_axis": "at 44° to its shortest bond (to F)", "isotope": "87Rb", "quadrupole_coupling_size_MHz": 9.1, "highest_NQR_line_MHz": 4.59}, "Zr": {"Vzz_1e21_V_per_m2": -5.08, "asymmetry": 0.24, "isotope": "91Zr", "quadrupole_coupling_size_MHz": 21.6, "highest_NQR_line_MHz": 6.41}, "S1": {"Vzz_1e21_V_per_m2": -1.1, "asymmetry": 0.19, "isotope": "33S", "quadrupole_coupling_size_MHz": 1.85, "highest_NQR_line_MHz": 0.928}, "S2": {"Vzz_1e21_V_per_m2": -1.47, "asymmetry": 0.78, "isotope": "33S", "quadrupole_coupling_size_MHz": 2.46, "highest_NQR_line_MHz": 1.35}, "F": {"Vzz_1e21_V_per_m2": 3.31, "asymmetry": 0.03}}}, "structure": {"cell": {"a": 7.797, "b": 3.754, "c": 8.766, "beta": 108.17}, "sites": [["Rb", "2e", 0.1994, 0.25, 0.3003], ["Zr", "2e", 0.3321, 0.25, 0.823], ["S", "2e", 0.6525, 0.25, 0.3633], ["S", "2e", 0.6786, 0.25, 0.9688], ["F", "2e", 0.0629, 0.25, 0.7609]], "relaxed_in": "r²SCAN+rVV10", "starting_structure": "a calculated one from the Alexandria database"}, "ground_state": {"method": "r²SCAN+rVV10", "program": "dft", "energy_above_hull_meV_per_atom": 0, "magnetic_order": "none"}, "run_times": {"this_property": ["r²SCAN+rVV10 single point with electric field gradients (10 atoms, 168 k-points): 7 s on 16 vCPUs (AMD EPYC)."]}}